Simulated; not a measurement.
{"material": "amorphous Ta₅₂Ti₂₁Nb₇Te₂₀ oxide", "nominal_atomic_percent": {"Nb": 2.12, "O": 69.65, "Ta": 15.78, "Te": 6.07, "Ti": 6.37}, "how_its_cells_were_made": "The learned potential PET-MAD-S 1.6 cooled 6 melts of about 100 atoms (starting temperature 3800 to 4300 K) at 83 to 95 K/ps, with its pressure corrected to DFT's, to 45% of their starting temperature, and then to 300 K in a few ps. VASP, in r²SCAN+rVV10 without spin, then relaxed each glass's atoms and volume at 0 K. Springs kept the hot anions from pairing. So fast a quench leaves more disorder than a real glass has, and the composition may really crystallise or unmix.", "cells": 6, "density": {"method": "The volume that VASP's r²SCAN+rVV10 gave after the learned potential's quench.", "known_error": "It was 4% from the measured density (root mean square) in 45 oxide glasses and dense films.", "g_per_cm3": 6.38}, "thermal_conductivity": {"method": "Calculated by the harmonic theory of Allen and Feldman, in r²SCAN+rVV10 without spin, by our plane-wave PAW DFT code. That relaxed each cell's atoms again at its volume, to 0.003 eV/Å, and found its force constants by perturbation theory, at 500 eV and Γ. They were interpolated to 4×4×4 wavevectors, with the long-ranged forces of the Born charges. A mode's diffusivity sums its couplings to the others by the heat flux, and we gave that sum's delta function a Gaussian's standard deviation of 1.1 meV, which is four spacings of the lower half of the modes. The modes have Bose–Einstein statistics, and the structure is frozen at every temperature. Anharmonicity, the long free paths of sound waves, any electrons' heat and a film's interfaces are left out.", "known_error": "It usually reads low, and it failed its check on films. For about 55 bulk oxide glasses at room temperature, it gave a median 0.8 of the measured value, and 0.65 to 1.1 for eight in ten. About a quarter of those were measured as diffusivities, which we multiplied by our own heat capacities. For 19 oxide and nitride films the median was 0.8 too, but that range was 0.5 to 1.6, and it predicted the changes between one laboratory's films no better than assuming none. In–Zn and In–Ga–Zn oxides read 0.45 to 0.75, and no oxide of Hf or Zr could be checked. Other temperatures are nearly unchecked, and the cold values can be much lower still, as Si₃N₄'s was at 100 K.", "numerical_tests": "In tests on three to fourteen oxide cells each, other k-points, a higher cutoff or HSE06 moved the value at 300 K by under 2%. Twice the atoms moved Al₂O₃'s by 2%, and SiO₂'s by −1 ± 8%. VASP's force constants, with our own sum, agreed within 3% in two cells.", "cautions": ["Some of these results are doubtful; see the notes after them."], "at_300_k_w_per_m_k": 0.687, "its_standard_error_over_the_cells": 0.02, "by_cell_at_300_k_w_per_m_k": {"1": 0.639, "2": 0.686, "3": 0.7, "4": 0.742, "5": 0.707, "6": 0.646}, "thermal_diffusivity_at_300_k_mm2_per_s": 0.305, "by_temperature_w_per_m_k": {"100 K": 0.356, "150 K": 0.481, "200 K": 0.572, "250 K": 0.638, "300 K": 0.687, "400 K": 0.75, "500 K": 0.788, "600 K": 0.811}, "notes_on_the_results": {"cautions": ["In cell 4, some interpolated modes away from Γ are imaginary, and are left out."]}}, "minimum_thermal_conductivity": {"method": "Cahill and Pohl's formula, for comparison, with the speeds of sound from Voigt's averages of VASP's r²SCAN+rVV10 elastic constants. For those a learned potential proposed how the ions follow a strain.", "known_error": "For about 75 oxides and nitrides, the value at 300 K was a median 1.0 times the measured one, and 0.7 to 1.6 for eight in ten. Such cells' Young's moduli average about a fifth under the measured ones, so the speeds are probably a tenth low.", "longitudinal_and_transverse_speeds_km_per_s": [4.12, 2.3], "at_300_k_w_per_m_k": 0.79, "at_high_temperature_w_per_m_k": 0.85}, "thermodynamics": {"method": "Our harmonic sums over the same r²SCAN+rVV10 modes of our DFT code, at constant volume.", "known_error": "They weren't checked against measurements. They leave out anharmonicity, expansion, the glass transition and the configurational entropy.", "heat_capacity_j_per_g_k": {"100 K": 0.152, "150 K": 0.224, "200 K": 0.279, "250 K": 0.322, "300 K": 0.353, "400 K": 0.395, "500 K": 0.419, "600 K": 0.434}, "vibrational_entropy_at_300_k_j_per_k_and_mole_of_atoms": 20.3, "zero_point_energy_mev_per_atom": 70.6}, "vibrations": {"method": "Our sums over the same harmonic r²SCAN+rVV10 modes and Allen–Feldman diffusivities of our DFT code, with the cells pooled. A participation ratio is 1 where all atoms share a mode's energy equally.", "known_error": "They weren't checked against measurements. In four cells of various glasses, VASP's wavenumbers agreed within about 5 cm⁻¹ (root mean square). So small a cell describes the lowest band poorly, and overstates a localised mode's participation ratio.", "columns": ["per cent of the modes", "their mean diffusivity in mm²/s", "per cent of the conductivity at 300 K", "their mean participation ratio at Γ", "per cent of the infrared intensity at Γ, by the Born charges of every cell"], "by_wavenumber_per_cm": {"0 to 100": [10.9, 0.495, 23.7, 0.25, 1.1], "100 to 200": [17.6, 0.321, 23.8, 0.36, 5.2], "200 to 300": [16.5, 0.305, 19.7, 0.41, 14.0], "300 to 400": [14.0, 0.261, 12.9, 0.35, 12.9], "400 to 500": [12.1, 0.204, 7.5, 0.28, 12.3], "500 to 600": [8.4, 0.181, 3.9, 0.2, 18.2], "600 to 700": [8.7, 0.236, 4.3, 0.22, 23.4], "700 to 800": [3.9, 0.259, 1.7, 0.18, 7.1], "800 to 900": [4.4, 0.331, 1.9, 0.2, 3.7], "900 to 1000": [3.4, 0.162, 0.6, 0.12, 2.0], "1000 to 1100": [0.1, 0.008, 0.0, 0.07, 0.0]}}, "dielectric_response": {"method": "Perturbation theory in r²SCAN+rVV10 by our DFT code, on a shifted 2×2×2 mesh, with the ions' part from the harmonic modes at Γ. One soft mode can dominate that part in a cell, so these are medians over every cell.", "known_error": "These weren't themselves checked against measurements. In 356 oxide cells both constants were a median 2% above those of a method in VASP, whose static constant erred by about 25% against measured oxides. That one was 1.6 to 1.8 times too high for five of nine films with much La or Zr, and only 0.4 to 0.6 of the four highest measured constants, those of Nb₂O₅, SrTa₂O₆, LaLuO₃ and a bismuth borate.", "electronic_dielectric_constant": 4.66, "static_dielectric_constant": 24.0, "mean_born_charges_e": {"Nb": 6.01, "O": -2.53, "Ta": 6.49, "Te": 4.48, "Ti": 5.06}}, "run_times": ["r²SCAN+rVV10 relaxation, perturbation theory with a field and Allen–Feldman sums in our DFT code, 6 runs (99 to 102 atoms): 535 to 784 s each on 16 vCPUs (AMD EPYC)."]}